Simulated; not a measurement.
{"formula": "CsHBrF", "space_group": "Pm", "property": "refractive index and optical absorption", "method": {"name": "r²SCAN+rVV10 by independent particles, moved to HSE06's gap, without excitons, local fields, phonons or spin–orbit coupling", "program": "dft", "known_error": "In our tests on 54 crystals with direct gaps over 1.2 eV, it missed the refractive index measured below the gap by 3% on average, while Abbe numbers were about a quarter too high, and absorption near the edge was often only half the measured."}, "notes": ["The onsets rest on HSE06's gap, which is too narrow in such halides, and leave out excitons, which lower a real edge and so take back part of that error. In our tests on five, that gap lay from 1.5 eV under the measured edge of absorption to 0.3 above it.", "The remaining notes are on the crystal's structure and ground state.", "The gap of a halide in r²SCAN+rVV10 is typically 25 to 35% too narrow, by our tests."], "caution": "Some of these results are doubtful; see the notes after them.", "structure": {"cell": {"a": 5.768, "b": 4.194, "c": 4.34, "beta": 107.52}, "sites": [["Cs", "1a", 0, 0, 0], ["H", "1b", 0.3433, 0.5, 0.5489], ["Br", "1b", 0.6054, 0.5, 0.3462], ["F", "1b", 0.1848, 0.5, 0.5913]], "relaxed_in": "r²SCAN+rVV10", "starting_structure": "a calculated one from the Alexandria database"}, "values": {"refractive_index_at_long_wavelengths": 1.62, "electronic_permittivity": 2.63, "refractive_index_at_589_nm": 1.64, "refractive_index_at_589_nm_by_polarisation": {"at 38° from c": 1.62, "along b": 1.62, "at 21° from a": 1.69}, "birefringence_at_long_wavelengths": 0.074, "birefringence_at_589_nm": 0.077, "abbe_number": 44, "onset_of_direct_absorption_at_1_per_μm_eV": 5.73, "onset_above_band_gap_eV": 0.12, "onset_of_direct_absorption_at_10_per_μm_eV": 6.64, "direct_absorption_at_589_nm_per_μm": 0, "efficiency_of_an_ideal_solar_cell_0.5_μm_thick_by_direct_absorption_percent": 0.0}, "ground_state": {"method": "r²SCAN+rVV10", "program": "dft", "energy_above_hull_meV_per_atom": 19, "magnetic_order": "none"}, "notes_on_the_results": {"notes": ["Every transition is moved up by 0.67 eV, which makes the least direct gap 5.63 eV, as in HSE06. That is also its band gap, to within 0.02 eV.", "The transition across r²SCAN+rVV10's least direct gap, at Γ, is allowed: its Kane energy 2|p|²/m is 1.90 eV, as a mean over polarisations.", "Some polarisation reaches 1 per μm at 5.64 eV, and at 6.32 eV all of them do, a spread of 0.68 eV. The first polarisation lies along b and the last at 8° from a, 90° apart.", "Up to 13 eV, the mean ε₂, smoothed by 0.1 eV, has peaks of 3.2 at 8.1 eV and 2.8 at 10.0 eV.", "Spin–orbit coupling, which is left out, narrows the band gap by 0.07 eV, and may move the onsets by as much.", "The remaining notes are on the crystal's structure and ground state.", "The crystal's relaxation moved far from the starting structure.", "The crystal's strongest bonds, judged by their lengths, formed layers before its relaxation, and now form a three-dimensional network."]}, "run_times": {"this_property": ["HSE06 single point with band energies (4 atoms, 54 k-points, bands at 7 k-points): 7 s on 16 vCPUs (Intel Xeon).", "r²SCAN+rVV10 single point with independent-particle optics (4 atoms, 160 k-points, 80-point k-mesh for the optics, 31 bands, k·p interpolation between the k-points): 24 s on 4 vCPUs (Intel Xeon).", "r²SCAN+rVV10 single point with independent-particle optics (4 atoms, 160 k-points, 1 k-point for the optics, 12 empty bands): 20 s on 4 vCPUs (Intel Xeon).", "Together these used 4.8 vCPU-minutes."]}}